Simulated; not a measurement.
{"defect": "N in place of Si", "passivant": "H", "place": "2.3 Å into the 4H-SiC from interface 1, 4H-SiC(11-20) under nitrided SiO₂", "stack": "nitrided SiO₂ on 4H-SiC(11-20)", "series": ["H beside an impurity on one Si site of 4H-SiC (at Si141) in a stack of nitrided SiO₂ on 4H-SiC(11-20), by the impurity"], "model": "The clean cell has 251 atoms and is 10.7 × 10.1 Å in the plane. It repeats 15 Å of 4H-SiC and 12 Å of amorphous SiO₂, with no vacuum. In the plane the 4H-SiC has r²SCAN's lattice constant (a = 3.078 Å). The film is one small, fully bonded network of about 2.3 g/cm³, which stands in for the glass. Each face has seven Si–O and one C–Si bonds to the film, with six threefold N atoms in place of C. The cell is one of 48 networks that were annealed by switching bonds under a model of springs, with four H atoms on chosen sorts of site. The learned potential PET-MAD relaxed the lowest, and r²SCAN chose among eight for a low energy, a clean gap, a small field in the channel and a usual density. The cell was aged until 47 anneals and pushes with PET-MAD proposed nothing that r²SCAN put 0.01 eV lower. r²SCAN then relaxed its atoms and its period. A real interface has many local structures, and this is only one.", "method": "Plane-wave PAW DFT in our DFT code, with waves that fade out about a cutoff of 510 eV and end at 561, the one k-point (¼, ¼, ¼) and 0.01 eV of Gaussian smearing. The meta-GGA r²SCAN and the screened hybrid HSE06 each relaxed all the atoms, at a fixed lattice. The learned potential PET-MAD, which knows no charge, relaxed 102 starts of the bare defect and 86 with the passivant, and proposed their forms. Rough neutral single points, and then the relaxed states' orbitals, suggested which charges could be stable with the Fermi level between about -1.6 and 4.7 eV on HSE06's scale below. No charge past ±4 was tried, nor past ±2 in a cell that differs from the clean one only by an O atom or an added H. r²SCAN relaxed the likeliest forms, and any that were built by rule, with the charge +4, +3, +2, +1, 0, −1, −2 or −3 when bare and +4, +3, +2, +1, 0, −1 or −2 with the passivant. In each charge that the bare defect or the passivated one held, it also relaxed any new form among the lowest two that another learned potential found from those forms and 32 or more distortions. For the bare and the passivated defect that search had two rounds, whose starts and forms are counted together, repeats included. The second had more and other distortions, and handed up to twice as many forms to r²SCAN. Since the first binding energies suggested that the two cells had settled differently, each was then also started from the other's stable states, with the passivant taken out or put in as ions. HSE06 relaxed the lowest of them, and further starts. Each charge's lowest state was then solved again with a free spin and a search for lower electronic states. A charge counts only if it stays at the defect, and its periodic images are removed by this study's own solution of Komsa and Pasquarello's model for layered dielectrics. The single points are only of the charges that HSE06 holds. So small a cell can't show a shallow level. A layer's band edges are calculated apart, in the same functional on a k-mesh, and lined up by the potential at its inner atoms. They are the bulk material's, and lack a thin layer's confinement, though a monolayer's are those of the lone sheet. A crystal's have r²SCAN's shift from spin–orbit coupling, which nothing else has, and a glass's lie in the tails of its bands. No energy has vibrations or temperature.", "known_errors": "Against 10 measured activation energies of H₂'s reaction with dangling bonds and of the H's loss, with zero-point terms, HSE06 was 0.35 eV off on average (16% of their size). That missed our marks, but beat predicting no change between like cases. The others' mean misses were: HISS 0.36 eV (17%), r²SCAN 0.39 eV (18%). At the Si and Ge of a channel, its barriers counted from H₂ in the gas were on average 0.33 eV too low (21%), and its energies to free an H atom 0.48 eV too high (18%). Some of the measured barriers count from H₂ dissolved in the oxide, which could move that first error by 0.1 eV (6%) either way. Those are all in Si, SiGe, SiC or SiO₂, and no other material's, passivant's or step's energy was checked. r²SCAN's anharmonic X–H stretches were on average 2.6% from 12 measured ones, some of them on free surfaces. That failed our check, as it did no better between like cases than predicting no change. Against 10 measured levels of dangling bonds at Si and SiC under SiO₂, HSE06 was 0.58 eV off on average (28% of the gap). That failed our check, as it did no better between like cases than predicting no change. On Si its +1/0 levels were on average 0.31 eV too low (28%), and its 0/−1 levels 0.13 eV too high (12%). On SiC those of a C adatom over a second-layer C, which may not be the measured centre, were 2.01 eV too high (62%). On the hollow site, which was tried afterwards, its +1/0 level was 0.43 eV too low (13%), and its 0/−1 level 0.92 eV too high (28%). Against 46 measured levels of main-group defects in bulk crystals, placed in the middle of such stacks' channels, HSE06 gave a value for 43, and was 0.13 eV off on average (7% of the gap). That missed our marks, but beat predicting no change between like cases. Against 24 measured levels of transition metals placed likewise, HSE06 was 0.18 eV off on average (13% of the gap). That passed our check. Against 9 measured levels in insulators, which are less surely assigned, HSE06 gave a value for 7, and was 0.54 eV off on average (8% of the insulator's calculated gap), mostly too low. That missed our marks, but beat predicting no change between like cases. Against 36 measured valence offsets at insulators, HSE06 was 0.73 eV off on average (36% of their size), mostly too low. That missed our marks, but beat predicting no change between like cases. HSE06's isotropic hyperfine couplings were a median of 22% from 9 measured ones. That missed our marks, but beat predicting no change between like cases. A 4×4 k-mesh moved r²SCAN's formation energies of seven defects by up to 0.03 eV (about 1%) in a stack on Si that is 12 Å wide, and a Si vacancy's by 0.18 eV (about 5%) in one of 11 Å. The search for forms had one round unless the method says two, and it can miss a lower one, above all in a glass. After one round, a harder search put some charge over 0.1 eV lower in r²SCAN in 18 of 70 random defects, by 0.55 eV on average (19% of those formation energies) and up to 1.3. After two, a third round did so in 8 of 50 others, by 0.47 eV on average (23% of those formation energies) and up to 1.0. A state with fewer than two unpaired electrons had our DFT code's light search for lower electronic states, and its standard one lowered none of 180 such states. In 139 defects, VASP's r²SCAN levels on the same structures differed by 0.02 eV on average (0.8% of the first layer's HSE06 gap). In 73 cases drawn at random, a wider search from another seed found a passivated form over 0.1 eV lower in r²SCAN for 21, by up to 3.44 eV (74% of its binding energy). In 69 cases, VASP's r²SCAN binding energy on the same structures differed by 0.03 eV on average (0.5%).", "notes": ["In HSE06's charge +2, +1 and 0 the passivant isn't bonded to N252, as it is in the rest. A level between the two sorts moves the passivant, which may have a barrier.", "The lone interstitial: In HSE06's charge +1 it brings the new bond C82–H252. In HSE06's charge −1 it brings the new bonds Si69–H252, Si83–H252, Si95–H252 and Si101–H252.", "Bare: In HSE06 these atoms have left their sites in the clean stack, by up to 2.4 Å: in charge +1 and 0, N252 and C142. The energies and levels of such a charge include that rearrangement.", "With the passivant: In HSE06 these atoms have left their sites in the clean stack, by up to 2.4 Å: in charge +2, +1 and 0, N252 and C142. The energies and levels of such a charge include that rearrangement.", "With the passivant: In charge +2 it lies 1.1 Å into the 4H-SiC from interface 1, 4H-SiC(11-20) under nitrided SiO₂.", "With the passivant: In charge +1 it lies 1.1 Å into the 4H-SiC from interface 1, 4H-SiC(11-20) under nitrided SiO₂.", "With the passivant: At a level outside the gap of 4H-SiC, one of the two charges would in time give its carrier to those bands. It stays at the defect here, since this thin cell's gap is wider or its own atoms hold it."], "conventions": "Edges, levels and orbitals count from each functional's own valence edge of 4H-SiC, where that layer comes nearest to the bare defect, though a lone interstitial inside that layer counts from the edge at its own place. A built-in field makes that edge vary with depth, which moves any energy that changes the charge. A binding energy is what it takes to remove the passivant, and a reaction energy is negative where passivation gives energy off. An energy at an edge or at mid-gap has the Fermi level there in 4H-SiC, and each defect in its lowest held charge. Atoms keep their numbers in the clean stack, added ones follow those, and z runs across the layers. Each near atom is at its periodic image nearest the defect, so a bond may cross the cell's edge. An IAO charge is an atom's charge in our DFT code's intrinsic atomic orbitals.", "band_edges_eV": {"HSE06": {"4H-SiC": {"valence": 0.0, "conduction": 3.13}, "amorphous SiO₂": {"valence": -2.53, "conduction": 4.94}}, "HISS": {"4H-SiC": {"valence": 0.0, "conduction": 3.67}, "amorphous SiO₂": {"valence": -2.92, "conduction": 5.62}}, "TASK": {"4H-SiC": {"valence": 0.0, "conduction": 2.96}, "amorphous SiO₂": {"valence": -2.37, "conduction": 6.13}}, "r²SCAN": {"4H-SiC": {"valence": 0.0, "conduction": 2.6}, "amorphous SiO₂": {"valence": -2.12, "conduction": 4.24}}, "G₀W₀ from HSE06, in the bulk crystal, on HSE06's scale, with no like correction to the defect's levels": {"known_error": "G₀W₀'s edges aren't shown to be better than the hybrids'. It has no vertex terms or vibrations, its gap of Si is 1.41 eV, or 26% over the 1.12 measured at room temperature, and a start from r²SCAN made seven crystals' gaps 6 to 15% narrower.", "4H-SiC": {"valence": -0.68, "conduction": 3.01}}}, "binding_energy_eV": {"against a free H atom": {"with both in charge +1": {"HSE06": 2.07, "HISS": 2.2, "r²SCAN": 2.09}, "with both in charge 0": {"HSE06": 3.26, "HISS": 3.32, "r²SCAN": 3.18}, "at the valence edge": {"HSE06": 3.39, "HISS": 3.68, "r²SCAN": 3.0}, "at mid-gap": {"HSE06": 3.03, "HISS": 3.17, "r²SCAN": 3.12}, "at the conduction edge": {"HSE06": 3.26, "HISS": 3.32, "r²SCAN": 3.18}}, "against interstitial H, as found at one place 6.8 Å into the 4H-SiC": {"at mid-gap, where HSE06 gives that the charge +1": {"HSE06": 2.95, "r²SCAN": 3.14}, "at the conduction edge, where HSE06 gives that the charge −1": {"HSE06": 2.08, "r²SCAN": 2.07}}}, "reaction_energy_at_mid-gap_eV": {"exchanging atoms with H₂ molecules": {"HSE06": -0.76, "HISS": -0.91, "r²SCAN": -0.78}}, "effect on the gap of 4H-SiC": {"bare, it has a deep level in the gap; with the passivant, it has a deep level in the gap": ["HSE06", "HISS", "TASK", "r²SCAN"]}, "lowest_held_charges_as_the_Fermi_level_rises_through_that_gap": {"bare": {"HSE06": ["+1", "0"], "HISS": ["+1", "0"], "TASK": ["+1", "0"], "r²SCAN": ["+1", "0"]}, "passivated": {"HSE06": ["+2", "0"], "HISS": ["+2", "0"], "TASK": ["+2", "0"], "r²SCAN": ["+2", "0"]}}, "charge_transition_levels_eV": {"bare": {"+1/0": {"HSE06": 1.8, "HISS": 1.99, "TASK": 1.55, "r²SCAN": 1.37}}, "passivated": {"+2/+1, which are never the lowest together in HSE06": {"HSE06": 1.32, "HISS": 1.48, "TASK": 1.06, "r²SCAN": 0.91}, "+2/0": {"HSE06": 0.96, "HISS": 1.18, "TASK": 0.65, "r²SCAN": 0.59}, "+1/0, which are never the lowest together in HSE06": {"HSE06": 0.61, "HISS": 0.87, "TASK": 0.25, "r²SCAN": 0.27}, "0/−1, which are never the lowest together in HSE06": {"HSE06": 5.84, "HISS": 6.47, "TASK": 5.43, "r²SCAN": 5.13}, "0/−2": {"HSE06": 4.36, "HISS": 4.85, "TASK": 3.99, "r²SCAN": 3.83}, "−1/−2, which are never the lowest together in HSE06": {"HSE06": 2.87, "HISS": 3.23, "TASK": 2.55, "r²SCAN": 2.53}}}, "agreement_of_the_functionals": {"spread_of_the_binding_energy_at_mid-gap": "0.14 eV, or 5% of HSE06's binding energy", "all_give_the_reaction_with_the_elements_one_sign": true}, "bare_at_mid-gap_in_HSE06": [{"charge": "+1", "net_spin_moment_mu_B": 0, "atoms": [{"atom": "N252", "bonds_angstrom": {"Si155": 1.755, "Si143": 1.773, "Si123": 1.774}, "bond_angles_degrees": [110.5, 114.1, 118.2], "iao_charge": -1.06}, {"atom": "Si123", "bonds_angstrom": {"N252": 1.774, "C110": 1.866, "C124": 1.879, "C122": 1.89}, "bond_angles_degrees": [104.3, 109.2, 109.6, 111.1, 111.1, 111.5], "iao_charge": 1.16, "iao_charge_in_the_clean_stack": 1.05}, {"atom": "C142", "bonds_angstrom": {"N152": 1.406, "C120": 1.477, "C132": 1.537}, "bond_angles_degrees": [115.3, 119.8, 122.3], "iao_charge": 0.33, "iao_charge_in_the_clean_stack": -1.09}, {"atom": "Si143", "bonds_angstrom": {"N160": 1.773, "N252": 1.773, "C128": 1.881, "C144": 1.883}, "bond_angles_degrees": [102.1, 102.2, 110.9, 111.4, 114.2, 116.4], "iao_charge": 1.27, "iao_charge_in_the_clean_stack": 1.17}, {"atom": "Si155", "bonds_angstrom": {"O198": 1.602, "N156": 1.755, "N252": 1.755, "C154": 1.853}, "bond_angles_degrees": [101.6, 108.3, 110.0, 111.1, 111.4, 113.8], "iao_charge": 1.48, "iao_charge_in_the_clean_stack": 1.39}], "new_bonds_angstrom": {"C120–C142": 1.48, "Si123–N252": 1.77, "C132–C142": 1.54, "C142–N152": 1.41, "Si143–N252": 1.77, "Si155–N252": 1.76}, "broken_bonds_angstrom": {"Si123–C142": 3.53, "C142–Si143": 3.47, "C142–Si155": 3.66}, "largest_move_of_a_host_atom_angstrom": {"within 5 Å": 2.41, "beyond": 0.27}, "localised_orbitals": [{"eV": 2.1, "spin": "both", "filling": 0.0, "share_on_the_near_atoms": 0.57, "largest_shares": {"C142": 0.39, "N152": 0.06, "C120": 0.06}}], "included_correction_for_periodic_images_eV": 0.07}], "passivated_in_HSE06": [{"charge": "+2", "net_spin_moment_mu_B": 0, "atoms": [{"atom": "N252", "bonds_angstrom": {"Si143": 1.747, "Si155": 1.757, "Si123": 1.787}, "bond_angles_degrees": [110.9, 115.1, 115.8], "iao_charge": -1.06}, {"atom": "H253", "bonds_angstrom": {"N160": 1.029}, "iao_charge": 0.33}, {"atom": "Si123", "bonds_angstrom": {"N252": 1.787, "C110": 1.861, "C124": 1.876, "C122": 1.884}, "bond_angles_degrees": [103.7, 109.9, 110.1, 110.7, 111.0, 111.4], "iao_charge": 1.16, "iao_charge_in_the_clean_stack": 1.05}, {"atom": "C142", "bonds_angstrom": {"N152": 1.417, "C120": 1.47, "C132": 1.529}, "bond_angles_degrees": [115.3, 119.4, 122.9], "iao_charge": 0.33, "iao_charge_in_the_clean_stack": -1.09}, {"atom": "Si143", "bonds_angstrom": {"N252": 1.747, "C128": 1.85, "C144": 1.861, "N160": 1.887}, "bond_angles_degrees": [101.5, 104.4, 111.3, 112.1, 113.9, 114.0], "iao_charge": 1.26, "iao_charge_in_the_clean_stack": 1.17}, {"atom": "Si155", "bonds_angstrom": {"O198": 1.619, "N156": 1.748, "N252": 1.757, "C154": 1.851}, "bond_angles_degrees": [101.0, 108.4, 109.7, 110.9, 111.5, 114.7], "iao_charge": 1.48, "iao_charge_in_the_clean_stack": 1.39}], "new_bonds_angstrom": {"C120–C142": 1.47, "Si123–N252": 1.79, "C132–C142": 1.53, "C142–N152": 1.42, "Si143–N252": 1.75, "Si155–N252": 1.76, "N160–H253": 1.03}, "broken_bonds_angstrom": {"Si123–C142": 3.54, "C142–Si143": 3.49, "C142–Si155": 3.69}, "largest_move_of_a_host_atom_angstrom": {"within 5 Å": 2.43, "beyond": 0.2}, "localised_orbitals": [{"eV": 1.6, "spin": "both", "filling": 0.0, "share_on_the_near_atoms": 0.47, "largest_shares": {"C142": 0.39, "C120": 0.06, "N152": 0.06}}], "included_correction_for_periodic_images_eV": 0.28}, {"charge": "+1", "net_spin_moment_mu_B": 1, "atoms": [{"atom": "N252", "bonds_angstrom": {"Si143": 1.738, "Si155": 1.743, "Si123": 1.772}, "bond_angles_degrees": [111.8, 116.5, 116.9], "iao_charge": -1.07}, {"atom": "H253", "bonds_angstrom": {"N160": 1.027}, "iao_charge": 0.33}, {"atom": "C142", "bonds_angstrom": {"N152": 1.468, "C120": 1.526, "C132": 1.559}, "bond_angles_degrees": [112.8, 119.4, 121.8], "iao_charge": 0.09, "iao_charge_in_the_clean_stack": -1.09}, {"atom": "Si123", "bonds_angstrom": {"N252": 1.772, "C110": 1.865, "C124": 1.875, "C122": 1.886}, "bond_angles_degrees": [102.3, 109.5, 110.1, 111.4, 111.5, 111.9], "iao_charge": 1.16, "iao_charge_in_the_clean_stack": 1.05}, {"atom": "Si143", "bonds_angstrom": {"N252": 1.738, "C128": 1.852, "C144": 1.862, "N160": 1.889}, "bond_angles_degrees": [101.2, 103.0, 111.2, 113.2, 113.9, 114.8], "iao_charge": 1.26, "iao_charge_in_the_clean_stack": 1.17}, {"atom": "Si155", "bonds_angstrom": {"O198": 1.623, "N252": 1.743, "N156": 1.747, "C154": 1.853}, "bond_angles_degrees": [101.4, 107.4, 109.4, 111.8, 112.0, 114.2], "iao_charge": 1.48, "iao_charge_in_the_clean_stack": 1.39}], "new_bonds_angstrom": {"C120–C142": 1.53, "Si123–N252": 1.77, "C132–C142": 1.56, "C142–N152": 1.47, "Si143–N252": 1.74, "Si155–N252": 1.74, "N160–H253": 1.03}, "broken_bonds_angstrom": {"Si123–C142": 3.49, "C142–Si143": 3.44, "C142–Si155": 3.64}, "largest_move_of_a_host_atom_angstrom": {"within 5 Å": 2.36, "beyond": 0.17}, "hirshfeld_spins": {"C142": 0.53}, "hyperfine_couplings_MHz": [{"atom": "C142", "isotope": "C-13", "isotropic": 176.5, "principal_values": [101.2, 102.2, 325.9]}, {"atom": "Si131", "isotope": "Si-29", "isotropic": -96.1, "principal_values": [-106.2, -91.4, -90.7]}, {"atom": "Si119", "isotope": "Si-29", "isotropic": -75.0, "principal_values": [-85.7, -70.0, -69.4]}, {"atom": "C120", "isotope": "C-13", "isotropic": -19.9, "principal_values": [-22.6, -20.8, -16.4]}], "localised_orbitals": [{"eV": 1.01, "spin": "up", "filling": 1.0, "share_on_the_near_atoms": 0.51, "largest_shares": {"C142": 0.42, "C120": 0.07}}], "included_correction_for_periodic_images_eV": 0.08}, {"charge": "0", "net_spin_moment_mu_B": 0, "atoms": [{"atom": "N252", "bonds_angstrom": {"Si155": 1.735, "Si123": 1.76, "Si143": 1.768}, "bond_angles_degrees": [113.6, 117.8, 121.7], "iao_charge": -1.08}, {"atom": "H253", "bonds_angstrom": {"C142": 1.063}, "iao_charge": 0.19}, {"atom": "Si123", "bonds_angstrom": {"N252": 1.76, "C124": 1.864, "C110": 1.873, "C122": 1.892}, "bond_angles_degrees": [99.0, 108.3, 110.9, 112.6, 112.6, 113.3], "iao_charge": 1.16, "iao_charge_in_the_clean_stack": 1.05}, {"atom": "C142", "bonds_angstrom": {"H253": 1.063, "N152": 1.511, "C120": 1.582, "C132": 1.625}, "bond_angles_degrees": [100.5, 102.9, 105.4, 110.0, 117.5, 118.1], "iao_charge": -0.04, "iao_charge_in_the_clean_stack": -1.09}, {"atom": "Si143", "bonds_angstrom": {"N252": 1.768, "N160": 1.776, "C144": 1.873, "C128": 1.886}, "bond_angles_degrees": [96.7, 101.7, 112.0, 112.6, 115.8, 118.6], "iao_charge": 1.27, "iao_charge_in_the_clean_stack": 1.17}, {"atom": "Si155", "bonds_angstrom": {"O198": 1.607, "N252": 1.735, "N156": 1.74, "C154": 1.859}, "bond_angles_degrees": [102.1, 103.8, 111.2, 112.5, 113.2, 113.3], "iao_charge": 1.49, "iao_charge_in_the_clean_stack": 1.39}], "new_bonds_angstrom": {"C120–C142": 1.58, "Si123–N252": 1.76, "C132–C142": 1.63, "C142–N152": 1.51, "C142–H253": 1.06, "Si143–N252": 1.77, "Si155–N252": 1.74}, "broken_bonds_angstrom": {"Si123–C142": 3.46, "C142–Si143": 3.39, "C142–Si155": 3.6}, "largest_move_of_a_host_atom_angstrom": {"within 5 Å": 2.26, "beyond": 0.15}, "localised_orbitals": [{"eV": -0.22, "spin": "both", "filling": 1.0, "share_on_the_near_atoms": 0.58, "largest_shares": {"N252": 0.15, "H253": 0.07, "C142": 0.06, "N152": 0.06}}], "included_correction_for_periodic_images_eV": 0.0, "near_atoms_angstrom": {"N252": [-0.04, 0.84, -0.02], "H253": [0.04, -0.84, 0.02], "C142": [0.05, -1.9, -0.05], "Si143": [1.72, 1.05, 0.05], "Si123": [-0.93, 1.08, -1.52], "Si155": [-0.95, 1.23, 1.4], "O198": [0.04, 0.78, 2.58], "C132": [-1.54, -2.23, 0.04], "N152": [0.92, -2.31, 1.11], "C120": [0.78, -2.22, -1.42], "N160": [2.61, 0.24, 1.36], "C128": [2.57, 0.35, -1.48], "C154": [-2.59, 0.35, 1.48], "C110": [-0.05, 0.35, -3.0], "C122": [-2.69, 0.36, -1.46], "Si159": [2.5, -1.53, 1.4], "C144": [1.72, 2.92, 0.09], "N156": [-1.11, 2.96, 1.34], "C124": [-0.98, 2.94, -1.55], "Si137": [-0.08, 3.49, 0.02]}}, {"charge": "−1", "net_spin_moment_mu_B": 1, "atoms": [{"atom": "N252", "bonds_angstrom": {"H253": 1.071, "C132": 1.501, "C142": 1.51}, "bond_angles_degrees": [108.2, 108.8, 128.6], "iao_charge": -0.33}, {"atom": "H253", "bonds_angstrom": {"N252": 1.071}, "iao_charge": 0.3}, {"atom": "C120", "bonds_angstrom": {"Si109": 1.817, "Si127": 1.824, "Si119": 1.825}, "bond_angles_degrees": [113.7, 114.8, 115.2], "iao_charge": -0.97, "iao_charge_in_the_clean_stack": -1.08}], "new_bonds_angstrom": {"C132–N252": 1.5, "C142–N252": 1.51, "N252–H253": 1.07}, "largest_move_of_a_host_atom_angstrom": {"within 5 Å": 0.4, "beyond": 0.14}, "hirshfeld_spins": {"C120": 0.35, "N252": 0.28}, "hyperfine_couplings_MHz": [{"atom": "C120", "isotope": "C-13", "isotropic": 153.6, "principal_values": [113.0, 113.1, 234.6]}, {"atom": "N252", "isotope": "N-14", "isotropic": 85.4, "principal_values": [67.0, 67.7, 121.4]}, {"atom": "H253", "isotope": "H-1", "isotropic": -18.9, "principal_values": [-37.8, -22.8, 3.8]}, {"atom": "Si119", "isotope": "Si-29", "isotropic": 23.2, "principal_values": [20.1, 24.0, 25.4]}], "localised_orbitals": [{"eV": 0.81, "spin": "down", "filling": 1.0, "share_on_the_near_atoms": 0.73, "largest_shares": {"N252": 0.19, "C120": 0.17, "C142": 0.07, "C132": 0.06}}, {"eV": 1.6, "spin": "up", "filling": 1.0, "share_on_the_near_atoms": 0.76, "largest_shares": {"C120": 0.32, "N252": 0.24}}, {"eV": 3.49, "spin": "down", "filling": 0.0, "share_on_the_near_atoms": 0.63, "largest_shares": {"C120": 0.27, "N252": 0.19, "Si119": 0.04}}], "included_correction_for_periodic_images_eV": 0.07}, {"charge": "−2", "net_spin_moment_mu_B": 0, "atoms": [{"atom": "N252", "bonds_angstrom": {"H253": 1.049, "C142": 1.496, "C132": 1.503}, "bond_angles_degrees": [111.5, 112.2, 132.2], "iao_charge": -0.47}, {"atom": "H253", "bonds_angstrom": {"N252": 1.049}, "iao_charge": 0.3}], "new_bonds_angstrom": {"C132–N252": 1.5, "C142–N252": 1.5, "N252–H253": 1.05}, "largest_move_of_a_host_atom_angstrom": {"within 5 Å": 0.47, "beyond": 0.16}, "localised_orbitals": [{"eV": 1.71, "spin": "both", "filling": 1.0, "share_on_the_near_atoms": 0.74, "largest_shares": {"C120": 0.19, "N252": 0.17, "N152": 0.08, "C132": 0.07}}, {"eV": 2.03, "spin": "both", "filling": 1.0, "share_on_the_near_atoms": 0.7, "largest_shares": {"C120": 0.32, "N252": 0.2}}], "included_correction_for_periodic_images_eV": 0.25}], "hydrogen's_vibrations_in_r²SCAN": {"charge": "0", "stretches_with_only_that_bond's_atoms_moving_per_cm": [{"bond": "C142–H253", "length_angstrom": 1.062, "with_H": {"harmonic": 3274, "anharmonic_fundamental": 3107}, "with_D": {"harmonic": 2404, "anharmonic_fundamental": 2314}}], "harmonic_modes_of_its_H_with_all_other_atoms_held_per_cm": [1280, 1362, 3164], "their_zero_point_energy_eV": {"H": 0.36, "D": 0.255}}, "higher_forms_with_the_passivant": {"charge +2": {"r²SCAN": [{"eV_higher": 0.14, "net_spin_moment_mu_B": 0, "new_bonds_angstrom": {"C120–C142": 1.48, "Si123–N252": 1.79, "C132–C142": 1.54, "C142–N152": 1.42, "Si143–N252": 1.79, "Si155–N252": 1.72, "N156–H253": 1.03}, "broken_bonds_angstrom": {"Si123–C142": 3.52, "C142–Si143": 3.47, "C142–Si155": 3.55}}, {"eV_higher": 0.31, "net_spin_moment_mu_B": 0, "new_bonds_angstrom": {"C120–C142": 1.46, "Si123–N252": 1.79, "C132–C142": 1.5, "C142–N152": 1.5, "Si143–N252": 1.78, "N152–H253": 1.03, "Si155–N252": 1.76}, "broken_bonds_angstrom": {"Si123–C142": 3.44, "C142–Si143": 3.46, "C142–Si155": 3.62}}, {"eV_higher": 0.7, "net_spin_moment_mu_B": 0, "new_bonds_angstrom": {"C120–C142": 1.47, "Si123–N252": 1.87, "C132–C142": 1.54, "C142–N152": 1.42, "Si143–N252": 1.87, "Si155–N252": 1.85, "N252–H253": 1.02}, "broken_bonds_angstrom": {"Si123–C142": 3.66, "C142–Si143": 3.58, "C142–Si155": 3.85}}, {"eV_higher": 1.01, "net_spin_moment_mu_B": 0, "new_bonds_angstrom": {"C120–C142": 1.48, "Si123–N252": 1.95, "C132–C142": 1.49, "C142–N252": 1.63, "Si143–N252": 2.0, "N152–H253": 1.01, "Si155–N252": 1.95}, "broken_bonds_angstrom": {"Si123–C142": 2.82, "C142–Si143": 3.11, "C142–Si155": 3.13}}, {"eV_higher": 3.26, "net_spin_moment_mu_B": 0, "new_bonds_angstrom": {"C120–N252": 1.48, "C132–N252": 1.49, "C142–N252": 1.51, "N152–H253": 1.01}}, {"eV_higher": 4.93, "net_spin_moment_mu_B": 0, "new_bonds_angstrom": {"C120–N252": 1.44, "C132–N252": 1.52, "C142–H253": 1.08, "N152–N252": 1.42}}, {"eV_higher": 5.19, "net_spin_moment_mu_B": 0, "new_bonds_angstrom": {"C120–N252": 1.45, "C132–H253": 1.07, "C142–N252": 1.55, "N152–N252": 1.41}}]}, "charge +1": {"r²SCAN": [{"eV_higher": 0.15, "net_spin_moment_mu_B": 1, "new_bonds_angstrom": {"C120–C142": 1.54, "Si123–N252": 1.86, "C132–C142": 1.58, "C142–N152": 1.47, "Si143–N252": 1.86, "Si155–N252": 1.83, "N252–H253": 1.08}, "broken_bonds_angstrom": {"Si123–C142": 3.55, "C142–Si143": 3.49, "C142–Si155": 3.69}}, {"eV_higher": 0.69, "net_spin_moment_mu_B": 1, "new_bonds_angstrom": {"C120–C142": 1.54, "Si123–N252": 1.9, "C132–C142": 1.54, "C142–N252": 1.66, "Si143–N252": 1.97, "N152–H253": 1.01, "Si155–N252": 1.91}, "broken_bonds_angstrom": {"Si123–C142": 2.75, "C142–Si143": 3.09, "C142–Si155": 3.1}}, {"eV_higher": 2.19, "net_spin_moment_mu_B": 1, "new_bonds_angstrom": {"C120–N252": 1.53, "C132–N252": 1.53, "C142–N252": 1.55, "N152–H253": 1.01}}, {"eV_higher": 3.52, "net_spin_moment_mu_B": 1, "new_bonds_angstrom": {"C120–N252": 1.48, "C132–N252": 1.55, "C142–H253": 1.08, "N152–N252": 1.44}}, {"eV_higher": 3.84, "net_spin_moment_mu_B": 1, "new_bonds_angstrom": {"C120–N252": 1.5, "C132–H253": 1.08, "C142–N252": 1.59, "N152–N252": 1.44}}]}, "charge 0": {"r²SCAN": [{"eV_higher": 1.49, "net_spin_moment_mu_B": 0, "new_bonds_angstrom": {"C120–C142": 1.47, "Si123–N252": 1.79, "C132–C142": 1.48, "Si143–N252": 1.76, "N152–H253": 1.01, "Si155–N252": 1.74}, "broken_bonds_angstrom": {"Si123–C142": 2.62, "C142–Si143": 3.56, "C142–Si155": 3.61}}, {"eV_higher": 2.47, "net_spin_moment_mu_B": 0, "new_bonds_angstrom": {"C120–C142": 1.52, "Si123–N252": 1.76, "C132–C142": 1.55, "C142–N152": 1.5, "Si143–N252": 1.73, "Si155–N252": 1.73, "N160–H253": 1.03}, "broken_bonds_angstrom": {"Si123–C142": 3.46, "C142–Si143": 3.42, "C142–Si155": 3.62}}, {"eV_higher": 2.6, "net_spin_moment_mu_B": 0, "new_bonds_angstrom": {"C120–N252": 1.59, "C132–N252": 1.57, "C142–N252": 1.6, "N152–H253": 1.05}}, {"eV_higher": 3.68, "net_spin_moment_mu_B": 0, "new_bonds_angstrom": {"C120–N252": 1.52, "C132–N252": 1.57, "C142–H253": 1.13, "N152–N252": 1.48}}, {"eV_higher": 4.1, "net_spin_moment_mu_B": 0, "new_bonds_angstrom": {"C120–N252": 1.54, "C132–H253": 1.1, "C142–N252": 1.59, "N152–N252": 1.5}}]}, "charge −1": {"r²SCAN": [{"eV_higher": 0.34, "net_spin_moment_mu_B": 1, "new_bonds_angstrom": {"C120–N252": 1.54, "C142–N252": 1.53, "N252–H253": 1.06}}, {"eV_higher": 1.79, "net_spin_moment_mu_B": 1, "new_bonds_angstrom": {"C120–C142": 1.53, "Si123–Si155": 2.45, "C132–N252": 1.48, "C142–N252": 1.31, "N152–H253": 1.01}, "broken_bonds_angstrom": {"Si123–C142": 2.81, "C142–Si155": 3.01}}]}, "charge −2": {"r²SCAN": [{"eV_higher": 0.25, "net_spin_moment_mu_B": 0, "new_bonds_angstrom": {"C120–N252": 1.52, "C132–N252": 1.51, "N252–H253": 1.02}}, {"eV_higher": 2.15, "net_spin_moment_mu_B": 0, "new_bonds_angstrom": {"C120–C142": 1.55, "Si123–Si155": 2.44, "C132–N252": 1.49, "C142–N252": 1.37, "N152–H253": 1.03}, "broken_bonds_angstrom": {"Si123–C142": 2.61, "C142–Si155": 2.97}}]}}, "charges_tried_and_not_held_with_the_passivant": {"r²SCAN": {"+4": "a hole lay in the stack's own filled states, wholly or in part", "+3": "a hole lay in the stack's own filled states, wholly or in part"}}, "binding_energy_in_a_second_code_eV": {"about": "r²SCAN single points on the same structures, against a free H atom, with both cells in charge 0 and no correction for their images.", "VASP 6.6.1": 3.18, "our DFT code": 3.18}, "run_times": ["r²SCAN relaxation in our DFT code, 28 runs (251 to 252 atoms): 35 to 207 s each on 16 vCPUs (AMD EPYC, Intel Xeon).", "search of the defect's forms with the learned potential PET-MAD, 6 runs (251 to 252 atoms): 532 to 835 s each on 16 vCPUs (AMD EPYC, Intel Xeon).", "r²SCAN single point with a search for lower states in our DFT code, 5 runs (251 to 252 atoms): 76 to 147 s each on 16 vCPUs (AMD EPYC).", "r²SCAN rough single points on the proposed forms in our DFT code, 19 runs (251 to 252 atoms): 55 to 103 s each on 16 vCPUs (AMD EPYC, AMD EPYC 9755, Intel Xeon, Intel Xeon 6975P-C).", "r²SCAN relaxation in our DFT code, 111 runs (251 to 252 atoms): 10 to 33 s each on one H100.", "relaxations with a learned potential, and not DFT, 23 runs (251 to 252 atoms): 4 to 18 s each on one shared H100.", "r²SCAN single point with a search for lower states in our DFT code, 13 runs (251 to 252 atoms): 10 to 19 s each on one H100.", "HSE06 relaxation in our DFT code (251 atoms): 246 s on 16 vCPUs (AMD EPYC).", "HSE06 single point with a search for lower states in our DFT code, 4 runs (251 to 252 atoms): 25 to 33 s each on one H200.", "HSE06 relaxation in our DFT code, 10 runs (251 to 252 atoms): 12 to 25 s each on one H100.", "HSE06 single point with a search for lower states in our DFT code, 7 runs (251 to 252 atoms): 27 to 35 s each on one H100.", "HISS single point with a search for lower states in our DFT code, 7 runs (251 to 252 atoms): 41 to 54 s each on one H100.", "HISS single point with a search for lower states in our DFT code (251 atoms): 45 s on one H200.", "TASK single point with a search for lower states in our DFT code, 7 runs (251 to 252 atoms): 11 to 16 s each on one H100.", "TASK single point with a search for lower states in our DFT code (251 atoms): 71 s on 16 vCPUs (AMD EPYC).", "r²SCAN displacements of hydrogen in our DFT code (252 atoms): 453 s on 16 vCPUs (AMD EPYC 9755).", "HSE06 relaxation in our DFT code, 4 runs (252 atoms): 14 to 22 s each on one H200."]}